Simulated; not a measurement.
{"formula": "CsRb2TlCl4", "space_group": "P2/m", "property": "effective masses", "method": {"name": "r²SCAN+rVV10 without spin–orbit coupling or phonons, as the bare bands' conductivity masses, averaged over each edge's carriers at 300 K", "program": "The DFT code and BoltzTraP2 26.3.1"}, "notes": ["A carrier's mass is the harmonic mean over directions.", "The distance to the next band is the least at one k-point, among the states within 0.1 eV of the edge.", "Spin–orbit coupling on its heavy atoms can change the masses markedly.", "Coordinates of k are in the reciprocal axes of the conventional cell.", "The remaining notes are on the crystal's structure and ground state.", "Without spin–orbit coupling, the gap in r²SCAN+rVV10 of a halide of Tl or Pb is typically about 10% too narrow.", "With spin–orbit coupling a gap in r²SCAN+rVV10 is usually too narrow, so it needn't be nearer the real one than the gap without."], "caution": "Some of these results are doubtful; see the notes after them.", "structure": {"cell": {"a": 8.059, "b": 4.658, "c": 8.1, "beta": 109.34}, "sites": [["Cs", "1a", 0, 0, 0], ["Rb", "1f", 0, 0.5, 0.5], ["Rb", "1g", 0.5, 0, 0.5], ["Tl", "1e", 0.5, 0.5, 0], ["Cl", "2m", 0.2591, 0, 0.7478], ["Cl", "2n", 0.2641, 0.5, 0.2594]], "relaxed_in": "r²SCAN+rVV10", "starting_structure": "a calculated one from the Alexandria database"}, "values": {"electron_mass_mₑ": 0.74, "electron_masses_by_direction_mₑ": {"along b": 0.51, "at 11° from [101]": 0.72, "at 12° from [10−1]": 1.4}, "electron_density_of_states_mass_mₑ": 0.76, "effective_density_of_conduction_states_at_300_K_per_cm3": 1.7e+19, "conduction_bottom_at": "zone-boundary point k = (0.5, 0, 0)", "distance_to_the_next_conduction_band_eV": 0.73, "hole_mass_mₑ": 5.2, "hole_masses_by_direction_mₑ": {"along c": 3.5, "along b": 5.9, "normal to the bc plane": 8.1}, "hole_density_of_states_mass_mₑ": 8.4, "effective_density_of_valence_states_at_300_K_per_cm3": 6.1e+20, "valence_top_at": "zone-boundary point k = (0.5, 0.5, 0)", "distance_to_the_next_valence_band_eV": 0.59}, "ground_state": {"method": "r²SCAN+rVV10", "program": "dft", "energy_above_hull_meV_per_atom": 31, "magnetic_order": "none"}, "notes_on_the_results": {"on_the_method": {"known_error": "We have no test on bands as narrow as its holes', whose masses depend strongly on the functional, and whose real carriers often hop as small polarons."}}, "run_times": {"this_property": ["r²SCAN+rVV10 single point with band energies, 5 runs (8 atoms, 32 k-points): from 12 s (bands at 284 k-points) to 24 s (bands at 320 k-points) on 16 vCPUs (Intel Xeon), summing to 76 s.", "BoltzTraP2, band interpolation and Boltzmann transport (8 atoms, 2 bands, 567 irreducible k-points): 5 s on 4 vCPUs (Intel Xeon).", "Together these used 21 vCPU-minutes."]}}